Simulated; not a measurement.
{"formula": "Sb2Te2Se", "space_group": "R-3m", "property": "formation and cohesive energy", "units": {"formation energy": "eV per atom", "cohesive energy": "eV per atom"}, "notes": ["The measured volume is a single paper's, mostly at room temperature, and other papers' can differ from it by 1 or 2%.", "These energies are for 0 K, without zero-point motion, and without spin–orbit coupling unless their method names it.", "The starting structure is a measured one from the Crystallography Open Database, with 5 atoms in the primitive cell.", "A method without structure_from relaxed the crystal itself. Its time sums all of its runs on this crystal, with any search of magnetic orders. A method with structure_from starts from that ground state, whose runs its time leaves out, and so does one with relaxed_again_from, which then relaxes the crystal by its own method. Runs on elements and free atoms, which many crystals share, are mostly left out too. Machines differ, so like runs' times can differ severalfold. K-points are counted before symmetry."], "calculated": {"the local density approximation": [{"method": "LDA", "program": "our DFT code", "notes": ["Its PAW files were made for PBE, and in tests two programs' LDA formation energies typically differed by 0.01 eV per atom, and by 0.02 in oxides."], "values": {"formation energy": -0.178}, "volume_above_measured_percent": -4.3, "vCPU_hours": 0.12, "longest_run": "Our DFT code, LDA relaxation (5 atoms, 338 k-points, 8 steps): 12 s on 4 vCPUs (AMD EPYC)"}], "GGAs": [{"method": "AM05", "program": "VASP 6.6.1", "values": {"formation energy": -0.181}, "volume_above_measured_percent": 0.8}, {"method": "BLYP", "program": "our DFT code", "caution": "Some of these results are doubtful; see the notes after them.", "values": {"formation energy": -0.153}, "volume_above_measured_percent": 80.2, "vCPU_hours": 0.18, "longest_run": "Our DFT code, BLYP relaxation (5 atoms, 121 k-points, 28 steps): 32 s on 4 vCPUs (AMD EPYC)", "notes_on_the_results": {"notes": ["Its relaxation moved far from the starting structure, so its bonding may differ from the real crystal's.", "Its layers, chains or molecules are all but unbound in this functional, so its volume probably depends on where the relaxation stopped."]}}, {"method": "PBE", "program": "our DFT code", "values": {"formation energy": -0.187}, "volume_above_measured_percent": 8.8, "vCPU_hours": 0.1, "longest_run": "Our DFT code, PBE relaxation (5 atoms, 121 k-points, 7 steps): 18 s on 4 vCPUs (AMD EPYC)"}, {"method": "PBEsol", "program": "our DFT code", "values": {"formation energy": -0.183}, "volume_above_measured_percent": -1.7, "vCPU_hours": 0.13, "longest_run": "Our DFT code, PBEsol relaxation (5 atoms, 338 k-points, 6 steps): 8 s on 4 vCPUs (AMD EPYC)"}, {"method": "revPBE", "program": "our DFT code", "caution": "Some of these results are doubtful; see the notes after them.", "values": {"formation energy": -0.187}, "volume_above_measured_percent": 45.4, "vCPU_hours": 0.16, "longest_run": "Our DFT code, revPBE relaxation (5 atoms, 64 k-points, 12 steps): 25 s on 4 vCPUs (AMD EPYC)", "notes_on_the_results": {"notes": ["Its relaxation moved far from the starting structure, so its bonding may differ from the real crystal's.", "Its layers, chains or molecules are all but unbound in this functional, so its volume probably depends on where the relaxation stopped."]}}, {"method": "RPBE", "program": "our DFT code", "caution": "Some of these results are doubtful; see the notes after them.", "values": {"formation energy": -0.177}, "volume_above_measured_percent": 33.3, "vCPU_hours": 0.19, "longest_run": "Our DFT code, RPBE relaxation (5 atoms, 64 k-points, 16 steps): 28 s on 4 vCPUs (AMD EPYC)", "notes_on_the_results": {"notes": ["Its relaxation moved far from the starting structure, so its bonding may differ from the real crystal's.", "Its layers, chains or molecules are all but unbound in this functional, so its volume probably depends on where the relaxation stopped."]}}], "GGAs with dispersion forces": [{"method": "BEEF-vdW", "program": "VASP 6.6.1", "values": {"formation energy": -0.178}, "volume_above_measured_percent": 11.2}, {"method": "optB86b-vdW", "program": "VASP 6.6.1", "values": {"formation energy": -0.183}, "volume_above_measured_percent": 1.5}, {"method": "optB88-vdW", "program": "VASP 6.6.1", "values": {"formation energy": -0.185}, "volume_above_measured_percent": 4.5}, {"method": "PBE+D3", "program": "our DFT code", "values": {"formation energy": -0.189}, "volume_above_measured_percent": -1.7, "vCPU_hours": 0.13, "longest_run": "Our DFT code, PBE+D3 relaxation (5 atoms, 338 k-points, 6 steps): 15 s on 4 vCPUs (AMD EPYC)"}, {"method": "rev-vdW-DF2", "program": "VASP 6.6.1", "values": {"formation energy": -0.182}, "volume_above_measured_percent": 2.0}, {"method": "revPBE+D3", "program": "our DFT code", "values": {"formation energy": -0.19}, "volume_above_measured_percent": -4.6, "vCPU_hours": 0.24, "longest_run": "Our DFT code, revPBE+D3 single point with band energies (5 atoms, 200 k-points, bands at 597 k-points): 31 s on 16 vCPUs (Intel Xeon)"}, {"method": "rVV10", "program": "VASP 6.6.1", "values": {"formation energy": -0.173}, "volume_above_measured_percent": 7.4}, {"method": "vdW-DF-cx", "program": "VASP 6.6.1", "values": {"formation energy": -0.181}, "volume_above_measured_percent": -0.8}, {"method": "vdW-DF2", "program": "VASP 6.6.1", "values": {"formation energy": -0.163}, "volume_above_measured_percent": 19.0}, {"method": "vdW-DF3-opt2", "program": "VASP 6.6.1", "values": {"formation energy": -0.181}, "volume_above_measured_percent": 1.2}], "meta-GGAs": [{"method": "LAK", "program": "VASP 6.6.1", "values": {"formation energy": -0.125}, "volume_above_measured_percent": 13.3}, {"method": "MS2", "program": "VASP 6.6.1", "values": {"formation energy": -0.162}, "volume_above_measured_percent": 0.4}, {"method": "OFR2", "program": "VASP 6.6.1", "notes": ["In our tests this functional took one or more elements, which it isn't run on, to energies that seem too low by over 0.1 eV per atom. A compound could do the same."], "values": {"formation energy": -0.183}, "volume_above_measured_percent": 0.7}, {"method": "revTPSS", "program": "VASP 6.6.1", "notes": ["In our tests this functional took one or more elements, which it isn't run on, to energies that seem too low by over 0.1 eV per atom. A compound could do the same."], "values": {"formation energy": -0.194}, "volume_above_measured_percent": 1.7}, {"method": "r²SCAN", "program": "our DFT code", "values": {"formation energy": -0.193, "cohesive energy": 2.62}, "volume_above_measured_percent": 6.7, "vCPU_hours": 0.099, "longest_run": "Our DFT code, r²SCAN relaxation (5 atoms, 338 k-points, 6 steps): 37 s on 4 vCPUs (AMD EPYC)"}, {"method": "r²SCAN", "program": "VASP 6.6.1", "values": {"formation energy": -0.195, "cohesive energy": 2.62}, "volume_above_measured_percent": 6.5}, {"method": "r²SCAN+D3", "program": "our DFT code", "values": {"formation energy": -0.196}, "volume_above_measured_percent": 2.2, "vCPU_hours": 0.099, "longest_run": "Our DFT code, r²SCAN+D3 relaxation (5 atoms, 121 k-points, 7 steps): 14 s on 4 vCPUs (AMD EPYC)"}, {"method": "r²SCAN+D4", "program": "our DFT code", "values": {"formation energy": -0.194}, "volume_above_measured_percent": 3.3, "vCPU_hours": 0.15, "longest_run": "Our DFT code, r²SCAN+D4 relaxation (5 atoms, 338 k-points, 6 steps): 49 s on 4 vCPUs (AMD EPYC 7R43)"}, {"method": "r²SCAN+rVV10", "program": "our DFT code", "values": {"formation energy": -0.197, "cohesive energy": 2.86}, "volume_above_measured_percent": 2.4, "vCPU_hours": 0.12, "longest_run": "Our DFT code, r²SCAN+rVV10 single point with band energies (5 atoms, 169 k-points, bands at 88 k-points): 13 s on 4 vCPUs (AMD EPYC)"}, {"method": "SCAN", "program": "VASP 6.6.1", "values": {"formation energy": -0.162}, "volume_above_measured_percent": 4.0}, {"method": "r²SCAN+rVV10, corrected for spin–orbit coupling", "program": "our DFT code", "structure_from": "r²SCAN+rVV10", "spin_orbit_shift_from": {"formation energy": "r²SCAN+rVV10+SOC in our DFT code"}, "values": {"formation energy": -0.189}, "vCPU_hours": 0.048, "longest_run": "Our DFT code, r²SCAN+rVV10+SOC single point with band energies (5 atoms, 100 k-points, bands at 8 k-points): 11 s on 4 vCPUs (AMD EPYC)"}, {"method": "r²SCAN, corrected for spin–orbit coupling", "program": "our DFT code", "structure_from": "r²SCAN", "spin_orbit_shift_from": {"formation energy": "r²SCAN+SOC in our DFT code"}, "values": {"formation energy": -0.184}, "vCPU_hours": 0.064, "longest_run": "Our DFT code, r²SCAN+SOC single point with band energies (5 atoms, 100 k-points, with a search for the band edges over many further k-points): 12 s on 16 vCPUs (Intel Xeon)"}], "hybrid functionals": [{"method": "HSE06+D3", "program": "our DFT code", "values": {"formation energy": -0.187}, "volume_above_measured_percent": -2.5, "vCPU_hours": 0.62, "longest_run": "Our DFT code, HSE06+D3 relaxation (5 atoms, 64 k-points, 7 steps): 32 s on 16 vCPUs (Intel Xeon)"}, {"method": "HSEsol", "program": "our DFT code", "values": {"formation energy": -0.186}, "volume_above_measured_percent": -1.1, "vCPU_hours": 3.3, "longest_run": "Our DFT code, HSEsol relaxation (5 atoms, 50 k-points, 7 steps): 3.5 min on 16 vCPUs (AMD EPYC)"}, {"method": "PBE0", "program": "our DFT code", "values": {"formation energy": -0.173}, "volume_above_measured_percent": 6.2, "vCPU_hours": 0.36, "longest_run": "Our DFT code, r²SCAN relaxation (5 atoms, 338 k-points, 6 steps): 37 s on 4 vCPUs (AMD EPYC)"}, {"method": "r²SCAN0", "program": "our DFT code", "values": {"formation energy": -0.167}, "volume_above_measured_percent": 5.3, "vCPU_hours": 0.37, "longest_run": "Our DFT code, r²SCAN relaxation (5 atoms, 338 k-points, 6 steps): 37 s on 4 vCPUs (AMD EPYC)"}, {"method": "r²SCANh", "program": "our DFT code", "values": {"formation energy": -0.184}, "volume_above_measured_percent": 5.9, "vCPU_hours": 0.56, "longest_run": "Our DFT code, r²SCANh single point with band energies (5 atoms, 100 k-points, bands at 5 k-points): 77 s on 16 vCPUs (Intel Xeon)"}]}, "without_a_value": [{"methods": ["B3LYP in our DFT code"], "why": "It ran, and gave no value of this that we count. Its report says: Elemental Sb couldn't be calculated in B3LYP, so there is no formation energy."}]}